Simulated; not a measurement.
{"formula": "C14H18CuMo4N10O13", "space_group": "P-1", "property": "band gap and magnetic moments under pressure", "method": {"name": "r²SCAN+rVV10, from cells of slightly less and more volume with the shape and atoms relaxed, at 0 K", "program": "dft", "known_error": "In our tests of r²SCAN on nine mostly stiff crystals without moments, the gap's dE/d ln V was on average 1.0 eV from the measured one and its dE/dP 7 meV per GPa, though a soft crystal's error per GPa can be many times that, and those tests say nothing of a magnet's slopes."}, "notes": ["Its molecules, chains or layers are only weakly bound to one another, so the modulus, and any slope per GPa, is rough.", "The remaining notes are on the crystal's structure and ground state.", "r²SCAN binds monovalent Cu in oxides too weakly against divalent Cu and the metal, by about 0.1 eV for each Cu atom in our test against measurement. So it makes Cu₂O unstable against CuO and Cu, though the real one is stable.", "Without a U, the gap in r²SCAN+rVV10 of a compound with moments on an open d shell can be several times too narrow.", "r²SCAN+rVV10 can choose the wrong magnetic order, or give one to a crystal that really has none."], "caution": "The crystal's structure or ground state is in some doubt; see the notes after the results.", "structure": {"cell": {"a": 7.653, "b": 8.137, "c": 10.301, "alpha": 72.91, "beta": 87.89, "gamma": 79.97}, "sites": [["Cu", "1a", 0, 0, 0], ["Mo", "2i", 0.1619, 0.388, 0.8981], ["Mo", "2i", 0.4124, 0.6521, 0.0719], ["C", "2i", 0.1338, 0.9576, 0.2781], ["C", "2i", 0.1451, 0.3032, 0.5282], ["C", "2i", 0.2321, 0.118, 0.5606], ["C", "2i", 0.2408, 0.1966, 0.2423], ["C", "2i", 0.2561, 0.0065, 0.4801], ["C", "2i", 0.3429, 0.8433, 0.5606], ["C", "2i", 0.3976, 0.6812, 0.5211], ["O", "1c", 0, 0.5, 0], ["O", "2i", 0.0566, 0.2188, 0.88], ["O", "2i", 0.1273, 0.5415, 0.7447], ["O", "2i", 0.2853, 0.8401, 0.9744], ["O", "2i", 0.3086, 0.5818, 0.2231], ["O", "2i", 0.3538, 0.4816, 0.9861], ["O", "2i", 0.3973, 0.2633, 0.8714], ["N", "2i", 0.1175, 0.0415, 0.1484], ["N", "2i", 0.1868, 0.1903, 0.1254], ["N", "2i", 0.2106, 0.0519, 0.3415], ["N", "2i", 0.3047, 0.0186, 0.6817], ["N", "2i", 0.371, 0.8523, 0.6847], ["H", "2i", 0.0273, 0.3257, 0.4643], ["H", "2i", 0.0962, 0.8328, 0.326], ["H", "2i", 0.1084, 0.3413, 0.6198], ["H", "2i", 0.2318, 0.3907, 0.4696], ["H", "2i", 0.2834, 0.6201, 0.5144], ["H", "2i", 0.3001, 0.2996, 0.2589], ["H", "2i", 0.3062, 0.0524, 0.769], ["H", "2i", 0.4616, 0.707, 0.4221], ["H", "2i", 0.4879, 0.5874, 0.5977]], "relaxed_in": "r²SCAN+rVV10", "starting_structure": "a measured one from the Crystallography Open Database"}, "values": {"gap_slope_with_pressure_meV_per_GPa": -72.4, "gap_slope_with_log_volume_eV": 2.11, "least_direct_gap_slope_with_log_volume_eV": 2.18, "log_moment_slope_with_log_volume": null, "hydrostatic_bulk_modulus_GPa": 29.1}, "ground_state": {"method": "r²SCAN+rVV10", "program": "dft", "energy_above_hull_meV_per_atom": 195, "band_gap_eV": 1.7, "magnetic_order": "ferromagnetic", "kind_of_order_is_decided_in_this_method": false}, "notes_on_the_results": {"notes": ["With 2% less and more volume (steps of 0.02 in ln V), and the shape and atoms relaxed, in the same magnetic order, the pressure changes by +0.63 and −0.54 GPa, which is a bulk modulus of 29.1 GPa. Each 1% of volume changes a by 0.24%, b by 0.26% and c by 0.38%, and the angles too.", "The r²SCAN+rVV10 gap changes by −41 meV when squeezed and by +43 meV when stretched, so dE/d ln V is 2.11 eV and dE/dP is −72.4 meV per GPa.", "The least direct gap changes by −43 meV when squeezed and by +45 meV when stretched, so its dE/d ln V is 2.18 eV and its dE/dP is −75.1 meV per GPa.", "The moments are too weak for a slope, at 0.019 μB per atom. From the squeezed cell to the stretched one, the integral of the spin density's size is 0.019, 0.019 and 0.019 μB per atom.", "The remaining notes are on the crystal's structure and ground state.", "The magnetic order is undecided, since the lowest states are too close to rank with confidence. The spins lie 7.7 Å or more apart and hardly couple, so they would be paramagnetic at all but the lowest temperatures.", "The gap depends on the order: in r²SCAN+rVV10 and on the same k-points, another state, with opposed spins and no net moment, has a gap that is 0.06 eV wider."]}, "run_times": {"this_property": ["r²SCAN+rVV10 relaxation in a fixed cell, 11 runs (60 atoms, 72 k-points, spin-polarised): from 2.0 min (4 steps) to 8.3 min (6 steps) on 16 vCPUs, summing to 46 min.", "r²SCAN+rVV10 single point with band energies, 3 runs (60 atoms, 72 k-points, spin-polarised): from 57 s (bands at 40 k-points) to 1.9 min (bands at 83 k-points) on 16 vCPUs (AMD EPYC), summing to 4.0 min.", "Together these used 13 vCPU-hours."]}}